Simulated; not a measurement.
{"formula": "SrInAlTe4", "space_group": "P4/nbm", "property": "Seebeck coefficient against doping and temperature", "of": {"carriers": "holes"}, "method": {"name": "Boltzmann equation at a constant relaxation time, on r²SCAN's bands with spin–orbit coupling and without rVV10", "program": "The DFT code and BoltzTraP2 26.3.1", "known_error": "In our tests on 18 doped crystals with gaps under 1 eV in r²SCAN, it missed 76 measured coefficients by 24 μV/K in the median, and nine in ten by under 100. Our checks add no k-points between the lines that a note describes, so a value can occasionally be off by several times what they show, above all where many bands cross near an edge, as in a supercell."}, "notes": ["Each mass is that of one parabolic band with as many holes and the same conductivity or Seebeck coefficient. Those are of the holes alone, and count the undoped crystal's own among them.", "The values without an axis are for grains of all orientations side by side.", "While one sign of carrier conducts, the coefficient depends on how the relaxation time changes with energy, and not on its length. The second set of values has scattering in proportion to the density of states, which in doped crystals missed measurements by more, nearly always falling short, and sometimes had the wrong sign.", "The highest power factor is sought among the dopings of 10¹⁷ to 10²¹ per cm³ that give the coefficient the carriers' own sign, and leave the Fermi level within 0.5 eV of the gap.", "Doping only moves the Fermi level in the static crystal's bands, which is crude at 10²¹ per cm³. Phonon drag and polarons are left out, and whether the crystal can be so doped or so heated isn't calculated.", "The remaining notes are on the crystal's structure and ground state.", "Without spin–orbit coupling, a narrow gap in r²SCAN+rVV10 of a compound of Sb, Te, Hg or Tl can be too wide as well as too narrow.", "With spin–orbit coupling a gap in r²SCAN+rVV10 is usually too narrow, so it needn't be nearer the real one than the gap without."], "caution": "Some of these results are doubtful; see the notes after them.", "structure": {"origin_choice": 2, "cell": {"a": 8.339, "c": 7.005}, "sites": [["Sr", "2a", 0.25, 0.25, 0], ["In", "2d", 0.75, 0.25, 0.5], ["Al", "2c", 0.75, 0.25, 0], ["Te", "8m", 0.073, 0.927, 0.2329]], "relaxed_in": "r²SCAN+rVV10", "starting_structure": "a calculated one, made by putting other elements into a structure from the Materials Project or the Crystallography Open Database and relaxing it with the learned potential PET-OMat"}, "values": {"net_doping_per_cm3": [1e+18, 1e+19, 1e+20, 1e+21], "seebeck_coefficient_microvolt_per_K": {"300 K": [565, 368, 181, 49], "600 K": [653, 455, 260, 88], "900 K": [542, 498, 303, 117]}, "seebeck_coefficient_with_scattering_by_density_of_states_microvolt_per_K": {"300 K": [516, 320, 141, 30], "600 K": [609, 413, 221, 61], "900 K": [-226, 436, 265, 85]}, "seebeck_coefficient_by_axis_microvolt_per_K": {"a": {"300 K": [563, 366, 179, 42], "600 K": [647, 449, 254, 79], "900 K": [570, 492, 296, 111]}, "c": {"300 K": [568, 371, 185, 57], "600 K": [661, 463, 269, 98], "900 K": [506, 506, 312, 124]}}, "conductivity_over_relaxation_time_1e18_per_ohm_m_s": {"300 K": [0.033, 0.32, 3.0, 23], "600 K": [0.027, 0.27, 2.6, 21], "900 K": [0.027, 0.23, 2.3, 20]}, "conductivity_over_relaxation_time_by_axis_1e18_per_ohm_m_s": {"a": {"300 K": [0.03, 0.3, 2.7, 20], "600 K": [0.024, 0.24, 2.3, 18], "900 K": [0.023, 0.2, 2.0, 16]}, "c": {"300 K": [0.038, 0.37, 3.5, 29], "600 K": [0.032, 0.32, 3.1, 28], "900 K": [0.035, 0.29, 2.9, 26]}}, "undoped_seebeck_coefficient_microvolt_per_K": {"600 K": -509, "900 K": -378}, "undoped_seebeck_coefficient_with_scattering_by_density_of_states_microvolt_per_K": {"600 K": -821, "900 K": -551}, "undoped_seebeck_coefficient_by_axis_microvolt_per_K": {"a": {"600 K": -405, "900 K": -311}, "c": {"600 K": -603, "900 K": -436}}, "undoped_conductivity_over_relaxation_time_1e18_per_ohm_m_s": {"600 K": 0.00048, "900 K": 0.021}, "undoped_conductivity_over_relaxation_time_by_axis_1e18_per_ohm_m_s": {"a": {"600 K": 0.00035, "900 K": 0.015}, "c": {"600 K": 0.00076, "900 K": 0.033}}, "undoped_carriers_of_each_sign_per_cm3": {"600 K": 3600000000000000.0, "900 K": 1.6e+17}, "fermi_level_below_the_valence_band_top_eV": {"300 K": [-0.11, -0.05, 0.02, 0.17], "600 K": [-0.28, -0.16, -0.03, 0.16], "900 K": [-0.46, -0.28, -0.1, 0.14]}, "conductivity_mass_in_electron_masses": {"300 K": [0.86, 0.87, 0.94, 1.2], "600 K": [1.1, 1.1, 1.1, 1.3], "900 K": [1.2, 1.2, 1.2, 1.4]}, "seebeck_mass_in_electron_masses": {"300 K": [1.7, 1.7, 1.8, 1.6], "600 K": [1.7, 1.7, 1.7, 1.5], "900 K": [1.6, 1.6, 1.6, 1.5]}, "highest_power_factor_over_relaxation_time_1e10_W_per_m_K2_s": {"300 K": 10, "600 K": 22, "900 K": 31}, "doping_at_that_power_factor_per_cm3": {"300 K": 1e+20, "600 K": 3e+20, "900 K": 5e+20}, "seebeck_coefficient_at_that_power_factor_microvolt_per_K": {"300 K": 154, "600 K": 163, "900 K": 173}, "gap_of_these_bands_eV": 0.98}, "ground_state": {"method": "r²SCAN+rVV10", "program": "dft", "energy_above_hull_meV_per_atom": 0, "magnetic_order": "none"}, "notes_on_the_results": {"notes": ["The undoped crystal's own electrons and holes change the coefficient by 10 μV/K or more up to 10¹⁸ per cm³ at 900 K, and the second set's often at heavier doping and lower temperature too. Those values hang on the gap, and on giving electrons and holes the same relaxation time. r²SCAN usually makes a gap too narrow. HSE06 gives these bands a gap of 1.27 eV.", "The bands have a gap of 0.98 eV, against a gap of 1.13 eV without spin–orbit coupling.", "Within 0.3 eV of their top, the valence bands have maxima at a point near k = (0.17, 0.17, 0) (4 valleys) and at Γ (one valley, 0.04 eV lower). Here k is in the reciprocal axes of the conventional cell. Valleys with a barrier of under 15 meV between them count as one. Where two bands cross, the interpolation can make the crossing look like a valley.", "The sums count the calculated bands' states within 1.2 eV of the band edges, with BoltzTraP2's limit on the Fermi function's argument (fd._FD_XMAX) set to 60. For the second set, our script finds the mean squared velocity at each energy in bins of 0.005 meV, on up to eight randomly shifted k-meshes.", "BoltzTraP2 interpolated the bands from 358 k-points that symmetry leaves distinct, and misses further points near the edges by about 1 meV. The crystal's lattice planes lie up to 8.3 Å apart, so each k-point near a band edge was put on a line of 16 across the zone, at right angles to those planes. As a check, the sums were repeated with lines of half as many, with other random shifts. That changes the given tables of Seebeck coefficients and conductivities by 2% or less, with a coefficient's size taken as at least 86 μV/K and at most 500.", "The undoped values hang on the gap, and the coefficient above all on the assumption that electrons and holes have the same relaxation time. At 600 K they hold only for a perfect crystal, since a real one's defects can outnumber so few carriers. At 300 K so few carriers cross the gap that they aren't given."]}, "run_times": {"this_property": ["r²SCAN single point, 2 runs (14 atoms): 10 s (24 k-points) and 27 s (96 k-points) on 4 vCPUs (AMD EPYC).", "r²SCAN single point with band energies (14 atoms, 24 k-points, bands at 35 k-points): 10 s on 16 vCPUs (AMD EPYC).", "r²SCAN single point with band energies (14 atoms, 24 k-points, bands at 31 k-points): 33 s on 4 vCPUs (AMD EPYC).", "r²SCAN+SOC single point with band energies, 3 runs (14 atoms, 24 k-points): from 18 s (bands at 18 k-points) to 99 s (bands at 85 k-points) on 16 vCPUs, summing to 3.3 min.", "r²SCAN+SOC single point with band energies (14 atoms, 24 k-points, bands at 222 k-points): 2.7 min on 16 vCPUs (Intel Xeon).", "BoltzTraP2, band interpolation and Boltzmann transport, 2 runs (14 atoms, 10 bands): 9 s (358 irreducible k-points) and 10 s (277 irreducible k-points) on 4 vCPUs (AMD EPYC).", "BoltzTraP2, band interpolation and search for valleys (14 atoms, 10 bands, 142 irreducible k-points): 2 s on 4 vCPUs (Intel Xeon).", "Together these used 1.8 vCPU-hours."]}}